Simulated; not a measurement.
{"formula": "WCoP2", "space_group": "P6_3/mmc", "property": "phonon-limited electrical resistivity", "method": {"name": "Harmonic phonons and their coupling to the electrons by linear response in r²SCAN, without spin–orbit coupling, and then the Boltzmann equation, whose result our own script scales to the converged plasma energy", "program": "dft", "known_error": "In our tests it gave 0.35 to 1.6 times the measured resistivities of 37 compounds, and typically 0.85 times."}, "notes": ["The mesh of phonons stands for a supercell 11 Å wide. The electrons' smearing of 0.4 eV, with which the phonons were calculated, can hide a weak charge-density wave. For the sums over the Fermi surface, the phonons and their coupling were interpolated onto a much denser mesh.", "The resistivity that is given without an axis is the inverse of the conductivity's mean over directions, the mean free path is a mean too, and the plasma energy a root mean square.", "Spin–orbit coupling is left out, which may matter with W.", "In our tests on 20 superconductors, λ in r²SCAN was typically 1.5 times the value inferred from experiment."], "caution": "Some of these results are doubtful; see the notes after them.", "values": {"resistivity_300K_microohm_cm": 26, "resistivity_by_axis_300K_microohm_cm": {"a": 32, "c": 20}, "resistivity_rise_300K_percent_per_K": 0.39, "resistivity_77K_microohm_cm": 3.3, "resistivity_of_8nm_wire_along_best_of_three_axes_300K_microohm_cm": 27, "current_weighted_mean_free_path_300K_nm": 5.0, "drude_lifetime_300K_fs": 9.3, "electronic_thermal_conductivity_by_wiedemann_franz_300K_W_per_m_K": 28, "plasma_energy_eV": 4.5, "plasma_energy_by_axis_eV": {"a": 4.1, "c": 5.2}, "root_mean_square_fermi_speed_1e6_m_per_s": 0.46, "states_of_both_spins_at_fermi_level_per_eV_per_atom": 0.48, "electron_phonon_coupling_lambda": 0.45, "transport_electron_phonon_coupling": 0.5, "phonon_energy_below_which_half_of_the_transport_coupling_lies_meV": 19, "phonon_energy_below_which_half_of_the_resistivity_at_77K_lies_meV": 15}, "structure": {"cell": {"a": 3.29, "c": 11.154}, "sites": [["W", "2b", 0, 0, 0.25], ["Co", "2a", 0, 0, 0], ["P", "4f", "1/3", "2/3", 0.1086]], "relaxed_in": "r²SCAN", "starting_structure": "a calculated one from the Open Quantum Materials Database"}, "ground_state": {"method": "r²SCAN", "program": "dft", "energy_above_hull_meV_per_atom": 0, "magnetic_order": "none"}, "notes_on_the_results": {"notes": ["In μΩ cm, the resistivity is 1207 times the transport coupling, λ_tr, over the square of the plasma energy in eV, times 0.91 for how fully 300 K excites the phonons, and times 0.96 for the rest: the current favours the states that scatter least, and the bands change within kT of the Fermi level. The rise with temperature and the value at 77 K are by Ziman's formula, which at 77 K lay 10 to 80% above the full Boltzmann equation in our tests.", "The wire is a square one along c, the best of three directions at right angles, whose walls scatter every electron diffusely. Wires in other directions may differ: in our two tests on cubic metals, they gave up to 7% more in NiAl, and about twice as much in ReO₃.", "The mean free path isn't scaled to the converged plasma energy, and its convergence with the mesh for the Fermi surface wasn't checked. With an eighth of the points on the mesh for the Fermi surface, the resistivity comes out within 1%, and the wire's differs by under 1%. The full mesh's density of states is within 3% of the converged one. The phonons' own mesh wasn't refined. At q = (0, 0, 0.5) and q = (0.5, 0, 0.5) in the reciprocal axes of the cell that is given, where a distortion would double the primitive cell, the phonons are merely interpolated, so an instability there could be missed."]}, "run_times": {"this_property": ["r²SCAN single point, 2 runs (8 atoms): 3 s (98 k-points) and 20 s (1,125 k-points) on 4 vCPUs.", "r²SCAN relaxation (8 atoms, 484 k-points, 2 steps): 4 s on 4 vCPUs (AMD EPYC).", "r²SCAN DFPT electron–phonon coupling with its ground state, Boltzmann resistivity and Eliashberg equations (8 atoms, 432 k-points, 16-point q-mesh, 8,192-point fine k- and q-mesh): 11 min on 60 vCPUs (Intel Xeon).", "Together these used 11 vCPU-hours."]}}